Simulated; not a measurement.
{"material": "Au(001) on O-ended PdCoO₂(0001) (delafossite structure)", "family": "metal films on metallic oxides", "design": {"metal": "Au(001)", "substrate": "PdCoO2(0001):O"}, "interface": "Au(001) on O-ended PdCoO₂(0001) (delafossite structure)", "metal_structure": "fcc", "model": "A clean film on a clean face, at 0 K. It is strained to a common cell with at least six of its atoms to a layer, and never to a smaller one or a multiple of that, even where the two lattices match, so it usually meets the face at many different sites. The work of adhesion is the work to part them, or twice the metal's surface energy if that is less. The contact angle follows from it by the Young–Dupré equation.", "method": "r²SCAN+rVV10 with PAW at 450 eV, in the DFT code. The learned potential PET-MAD searched for the face's reconstruction and the film's placing, and DFT relaxed the lowest that it found, with the ceramic's lower half held and the film's outer layers rigid. There is no dipole correction. Each material's crystal and surface energy, and an insulator's band edges, were calculated once beforehand, and aren't among this design's timed runs.", "check_against_measurements": {"summary": "No measurement of wetting was found for these crystals, so the values are unchecked. On insulating oxides and halides, the same method's changes were 0.73 J/m² off, against 0.84 for predicting none.", "properties": {}}, "warnings": ["This face's ending names its highest atoms, or an ionic crystal's highest cation, which needn't make up its whole outer plane."], "caution": "Some of these results are doubtful; see the notes after them.", "work_of_adhesion_J_per_m2": 1.97, "work_to_part_J_per_m2": 1.97, "work_to_part_before_sides_relax_J_per_m2": 2.14, "work_to_part_by_PET_MAD_J_per_m2": 0.96, "given_back_as_sides_relax_J_per_m2": {"film": 0.02, "ceramic": 0.15}, "contact_angle_degrees": 66, "metal_surface_energy_J_per_m2": 1.39, "ceramic_surface_energy_mean_of_both_faces_J_per_m2": 2.5, "first_layer_above_highest_ceramic_atom_angstrom": 2.14, "first_layer_to_nearest_ceramic_atom": {"Au–Pd": {"least_angstrom": 6.06, "mean_angstrom": 6.15, "film_atoms": 10, "film_atoms_near_the_least": 10, "near_means_within_angstrom": 0.35}, "Au–O": {"least_angstrom": 2.19, "mean_angstrom": 2.33, "film_atoms": 10, "film_atoms_near_the_least": 10, "near_means_within_angstrom": 0.35}, "Au–Co": {"least_angstrom": 3.15, "mean_angstrom": 3.3, "film_atoms": 10, "film_atoms_near_the_least": 10, "near_means_within_angstrom": 0.35}}, "in_the_top_angstrom_of_a_cell_of_the_bare_face": "1 O and 1 Co", "area_angstrom2": 82.3, "film_principal_strains": [0.0428, -0.0614], "angle_as_laid_between_film_shortest_in_plane_bond_and_face_shortest_repeat_degrees": 15.3, "k_mesh": [3, 3, 1], "crystals": ["PdCoO₂ is indexed in R-3m, with a = 2.814 Å, c = 17.721 Å, as DFT relaxed it. It started from the Materials Project's entry mp-18919, which PET-MAD relaxed first."], "structure_relaxed_by_PET_MAD": {"cell_angstrom": [[-8.441, 0.0, 0.0], [2.814, -9.747, 0.0], [0.0, 0.0, 29.341]], "elements": ["Pd", "Pd", "Pd", "Pd", "Pd", "Pd", "Pd", "Pd", "Pd", "Pd", "Pd", "Pd", "O", "O", "O", "O", "O", "O", "O", "O", "O", "O", "O", "O", "Co", "Co", "Co", "Co", "Co", "Co", "Co", "Co", "Co", "Co", "Co", "Co", "O", "O", "O", "O", "O", "O", "O", "O", "O", "O", "O", "O", "Pd", "Pd", "Pd", "Pd", "Pd", "Pd", "Pd", "Pd", "Pd", "Pd", "Pd", "Pd", "O", "O", "O", "O", "O", "O", "O", "O", "O", "O", "O", "O", "Co", "Co", "Co", "Co", "Co", "Co", "Co", "Co", "Co", "Co", "Co", "Co", "O", "O", "O", "O", "O", "O", "O", "O", "O", "O", "O", "O", "Au", "Au", "Au", "Au", "Au", "Au", "Au", "Au", "Au", "Au", "Au", "Au", "Au", "Au", "Au", "Au", "Au", "Au", "Au", "Au", "Au", "Au", "Au", "Au", "Au", "Au", "Au", "Au", "Au", "Au", "Au", "Au", "Au", "Au", "Au", "Au", "Au", "Au", "Au", "Au"], "positions_angstrom": [[-2.811, -6.494, 5.5], [-4.218, -4.057, 5.5], [-5.625, -1.62, 5.5], [0.003, -6.494, 5.5], [-1.404, -4.057, 5.5], [-2.811, -1.62, 5.5], [-1.404, -8.931, 5.5], [-5.625, -6.494, 5.5], [-7.032, -4.057, 5.5], [0.003, -1.62, 5.5], [1.41, -8.931, 5.5], [-4.218, -8.931, 5.5], [-2.813, -6.498, 7.548], [-4.22, -4.061, 7.548], [-5.627, -1.624, 7.548], [0.001, -6.498, 7.548], [-1.406, -4.061, 7.548], [-2.813, -1.624, 7.548], [-1.406, -8.934, 7.548], [-5.627, -6.498, 7.548], [-7.034, -4.061, 7.548], [0.001, -1.624, 7.548], [1.407, -8.934, 7.548], [-4.22, -8.934, 7.548], [-4.22, -7.31, 8.507], [-5.627, -4.873, 8.507], [-7.034, -2.436, 8.507], [-1.406, -7.31, 8.507], [-2.813, -4.873, 8.507], [-4.22, -2.436, 8.507], [-2.813, -9.747, 8.507], [1.407, -7.31, 8.507], [0.0, -4.873, 8.507], [-1.406, -2.436, 8.507], [0.0, -9.747, 8.507], [-5.627, -9.747, 8.507], [-4.221, -5.686, 9.472], [-5.627, -3.249, 9.472], [-7.034, -0.812, 9.472], [-1.407, -5.686, 9.472], [-2.814, -3.249, 9.472], [-4.22, -0.812, 9.472], [-2.814, -8.123, 9.472], [1.407, -5.686, 9.472], [0.0, -3.249, 9.472], [-1.407, -0.812, 9.472], [0.0, -8.123, 9.472], [-5.627, -8.123, 9.472], [-4.223, -5.694, 11.466], [-5.634, -3.254, 11.466], [-7.043, -0.82, 11.475], [-1.409, -5.69, 11.47], [-2.815, -3.246, 11.464], [-4.224, -0.809, 11.466], [-2.822, -8.133, 11.472], [1.405, -5.689, 11.475], [-0.002, -3.252, 11.473], [-1.407, -0.809, 11.473], [-0.0, -8.117, 11.476], [-5.627, -8.13, 11.476], [-4.227, -5.699, 13.441], [-5.638, -3.256, 13.442], [-7.051, -0.83, 13.462], [-1.413, -5.691, 13.451], [-2.816, -3.238, 13.438], [-4.227, -0.801, 13.444], [-2.832, -8.142, 13.456], [1.407, -5.69, 13.462], [-0.002, -3.256, 13.457], [-1.407, -0.805, 13.46], [-0.0, -8.108, 13.464], [-5.624, -8.138, 13.465], [-2.828, -6.505, 14.41], [-4.22, -4.062, 14.393], [-5.622, -1.634, 14.406], [-0.009, -6.491, 14.436], [-1.43, -4.063, 14.41], [-2.829, -1.615, 14.412], [-1.414, -8.929, 14.423], [-5.621, -6.508, 14.422], [-7.031, -4.068, 14.423], [-0.016, -1.638, 14.43], [1.4, -8.933, 14.435], [-4.226, -8.956, 14.436], [-4.221, -7.341, 15.377], [-5.6, -4.878, 15.368], [-7.021, -2.452, 15.366], [-1.424, -7.294, 15.377], [-2.831, -4.881, 15.351], [-4.214, -2.438, 15.349], [-2.782, -9.78, 15.38], [1.411, -7.286, 15.387], [-0.019, -4.855, 15.368], [-1.459, -2.451, 15.375], [-0.012, -9.716, 15.376], [-5.66, -9.78, 15.393], [-6.124, -10.358, 17.58], [-6.531, -6.61, 17.589], [-8.44, -8.603, 17.642], [-10.498, -10.406, 17.553], [-6.783, -2.622, 17.547], [-8.671, -4.62, 17.551], [-10.582, -6.579, 17.573], [-4.211, -8.362, 17.634], [-10.916, -2.622, 17.518], [-4.521, -4.636, 17.524], [-4.065, -10.434, 19.668], [-4.363, -6.49, 19.681], [-6.314, -8.488, 19.715], [-8.262, -10.489, 19.668], [-4.613, -2.638, 19.573], [-6.592, -4.573, 19.632], [-8.565, -6.538, 19.684], [-10.536, -8.492, 19.691], [-8.844, -2.651, 19.63], [-10.826, -4.586, 19.587], [-6.167, -10.432, 21.791], [-6.449, -6.533, 21.791], [-8.418, -8.483, 21.791], [-10.388, -10.432, 21.791], [-6.73, -2.635, 21.791], [-8.7, -4.584, 21.791], [-10.669, -6.533, 21.791], [-4.198, -8.483, 21.791], [-10.951, -2.635, 21.791], [-4.479, -4.584, 21.791], [-4.057, -10.432, 23.841], [-4.338, -6.533, 23.841], [-6.308, -8.483, 23.841], [-8.278, -10.432, 23.841], [-4.62, -2.635, 23.841], [-6.589, -4.584, 23.841], [-8.559, -6.533, 23.841], [-10.528, -8.483, 23.841], [-8.84, -2.635, 23.841], [-10.81, -4.584, 23.841]]}, "structure_relaxed_by_DFT": {"cell_angstrom": [[-8.441, 0.0, 0.0], [2.814, -9.747, 0.0], [0.0, 0.0, 29.341]], "elements": ["Pd", "Pd", "Pd", "Pd", "Pd", "Pd", "Pd", "Pd", "Pd", "Pd", "Pd", "Pd", "O", "O", "O", "O", "O", "O", "O", "O", "O", "O", "O", "O", "Co", "Co", "Co", "Co", "Co", "Co", "Co", "Co", "Co", "Co", "Co", "Co", "O", "O", "O", "O", "O", "O", "O", "O", "O", "O", "O", "O", "Pd", "Pd", "Pd", "Pd", "Pd", "Pd", "Pd", "Pd", "Pd", "Pd", "Pd", "Pd", "O", "O", "O", "O", "O", "O", "O", "O", "O", "O", "O", "O", "Co", "Co", "Co", "Co", "Co", "Co", "Co", "Co", "Co", "Co", "Co", "Co", "O", "O", "O", "O", "O", "O", "O", "O", "O", "O", "O", "O", "Au", "Au", "Au", "Au", "Au", "Au", "Au", "Au", "Au", "Au", "Au", "Au", "Au", "Au", "Au", "Au", "Au", "Au", "Au", "Au", "Au", "Au", "Au", "Au", "Au", "Au", "Au", "Au", "Au", "Au", "Au", "Au", "Au", "Au", "Au", "Au", "Au", "Au", "Au", "Au"], "positions_angstrom": [[-2.811, -6.494, 5.5], [-4.218, -4.057, 5.5], [-5.625, -1.62, 5.5], [0.003, -6.494, 5.5], [-1.404, -4.057, 5.5], [-2.811, -1.62, 5.5], [-1.404, -8.931, 5.5], [-5.625, -6.494, 5.5], [-7.032, -4.057, 5.5], [0.003, -1.62, 5.5], [1.41, -8.931, 5.5], [-4.218, -8.931, 5.5], [-2.813, -6.498, 7.548], [-4.22, -4.061, 7.548], [-5.627, -1.624, 7.548], [0.001, -6.498, 7.548], [-1.406, -4.061, 7.548], [-2.813, -1.624, 7.548], [-1.406, -8.934, 7.548], [-5.627, -6.498, 7.548], [-7.034, -4.061, 7.548], [0.001, -1.624, 7.548], [1.407, -8.934, 7.548], [-4.22, -8.934, 7.548], [-4.22, -7.31, 8.507], [-5.627, -4.873, 8.507], [-7.034, -2.436, 8.507], [-1.406, -7.31, 8.507], [-2.813, -4.873, 8.507], [-4.22, -2.436, 8.507], [-2.813, -9.747, 8.507], [1.407, -7.31, 8.507], [0.0, -4.873, 8.507], [-1.406, -2.436, 8.507], [0.0, -9.747, 8.507], [-5.627, -9.747, 8.507], [-4.221, -5.686, 9.472], [-5.627, -3.249, 9.472], [-7.034, -0.812, 9.472], [-1.407, -5.686, 9.472], [-2.814, -3.249, 9.472], [-4.22, -0.812, 9.472], [-2.814, -8.123, 9.472], [1.407, -5.686, 9.472], [0.0, -3.249, 9.472], [-1.407, -0.812, 9.472], [0.0, -8.123, 9.472], [-5.627, -8.123, 9.472], [-4.219, -5.69, 11.466], [-5.628, -3.248, 11.465], [-7.038, -0.814, 11.472], [-1.406, -5.685, 11.468], [-2.811, -3.244, 11.464], [-4.218, -0.805, 11.466], [-2.817, -8.128, 11.47], [1.41, -5.682, 11.471], [0.002, -3.246, 11.47], [-1.404, -0.805, 11.471], [0.003, -8.112, 11.471], [-5.624, -8.124, 11.472], [-4.216, -5.692, 13.445], [-5.626, -3.247, 13.444], [-7.04, -0.818, 13.459], [-1.406, -5.684, 13.449], [-2.81, -3.235, 13.441], [-4.216, -0.795, 13.447], [-2.82, -8.132, 13.456], [1.416, -5.681, 13.457], [0.004, -3.246, 13.455], [-1.403, -0.799, 13.457], [0.006, -8.102, 13.458], [-5.619, -8.128, 13.461], [-2.814, -6.497, 14.409], [-4.211, -4.056, 14.396], [-5.613, -1.624, 14.405], [0.002, -6.485, 14.425], [-1.418, -4.057, 14.408], [-2.818, -1.612, 14.409], [-1.403, -8.923, 14.417], [-5.614, -6.499, 14.416], [-7.022, -4.057, 14.416], [-0.007, -1.626, 14.422], [1.407, -8.926, 14.425], [-4.216, -8.943, 14.425], [-4.215, -7.331, 15.385], [-5.597, -4.868, 15.376], [-7.018, -2.441, 15.369], [-1.41, -7.289, 15.387], [-2.818, -4.874, 15.367], [-4.207, -2.428, 15.365], [-2.779, -9.763, 15.386], [1.417, -7.281, 15.39], [-0.006, -4.855, 15.372], [-1.443, -2.444, 15.382], [-0.001, -9.708, 15.386], [-5.652, -9.767, 15.392], [-6.128, -10.37, 17.547], [-6.513, -6.608, 17.551], [-8.443, -8.588, 17.563], [-10.472, -10.426, 17.519], [-6.764, -2.636, 17.535], [-8.679, -4.606, 17.536], [-10.602, -6.556, 17.528], [-4.196, -8.386, 17.561], [-10.936, -2.611, 17.48], [-4.51, -4.63, 17.479], [-4.067, -10.432, 19.598], [-4.356, -6.502, 19.598], [-6.315, -8.492, 19.634], [-8.275, -10.48, 19.592], [-4.615, -2.65, 19.526], [-6.591, -4.587, 19.576], [-8.566, -6.55, 19.606], [-10.538, -8.493, 19.607], [-8.852, -2.647, 19.573], [-10.83, -4.582, 19.53], [-6.172, -10.44, 21.687], [-6.454, -6.541, 21.687], [-8.423, -8.49, 21.687], [-10.393, -10.44, 21.687], [-6.735, -2.642, 21.687], [-8.705, -4.592, 21.687], [-10.674, -6.541, 21.687], [-4.203, -8.49, 21.687], [-10.956, -2.642, 21.687], [-4.484, -4.592, 21.687], [-4.062, -10.44, 23.737], [-4.343, -6.541, 23.737], [-6.313, -8.49, 23.737], [-8.282, -10.44, 23.737], [-4.625, -2.642, 23.737], [-6.594, -4.592, 23.737], [-8.564, -6.541, 23.737], [-10.534, -8.49, 23.737], [-8.845, -2.642, 23.737], [-10.815, -4.592, 23.737]]}, "notes_on_the_results": {"known_limit": "There is no Hubbard U, and no spin unless the metal is a magnet, so the oxide's metal ions at the cut face may be poorly described. "}, "run_times": ["search of a film's placings with PET-MAD (136 atoms): 47 s on 16 vCPUs (AMD EPYC).", "r²SCAN+rVV10 relaxation of a slab, 5 runs (40 to 136 atoms): 60 to 607 s each on 16 vCPUs (AMD EPYC)."]}